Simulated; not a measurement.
{"formula": "La2ScPt3Ge4", "space_group": "P-4m2", "property": "plasma frequency and Fermi velocity", "method": {"name": "r²SCAN", "program": "The DFT code and BoltzTraP2 26.3.1", "known_error": "In our tests on 28 metals, its plasma frequencies missed the measured ones by 13% in the median and were mostly too high, most of all in the magnets Fe and FeSn, at 1.7 and 2.6 times the measured."}, "notes": ["BoltzTraP2 interpolated the bands from 252 irreducible k-points. The sums over the Fermi surface are at 300 K, without spin–orbit coupling. The plasma frequency is Drude's, unscreened. All electrons are taken to have one mean free path λ, which isn't calculated. Correlations that make electrons heavier are left out."], "structure": {"cell": {"a": 4.319, "c": 10.877}, "sites": [["La", "2g", 0, 0.5, 0.2629], ["Sc", "1a", 0, 0, 0], ["Pt", "1b", 0.5, 0.5, 0], ["Pt", "2g", 0, 0.5, 0.618], ["Ge", "1c", 0.5, 0.5, 0.5], ["Ge", "1d", 0, 0, 0.5], ["Ge", "2g", 0, 0.5, 0.8505]], "relaxed_in": "r²SCAN", "starting_structure": "a calculated one from the Alexandria database"}, "values": {"plasma_frequency_eV": 3.55, "rms_fermi_velocity_1e5_m_per_s": 5.01, "resistivity_times_mean_free_path_1e-16_ohm_m2": 21.1, "lowest_plasma_frequency_eV": 1.93, "highest_plasma_frequency_eV": 4.13, "resistivity_times_mean_free_path_along_best_axis_1e-16_ohm_m2": 16.2, "resistivity_times_mean_free_path_along_worst_axis_1e-16_ohm_m2": 53.7}, "ground_state": {"method": "r²SCAN", "program": "dft", "energy_above_hull_meV_per_atom": 64, "magnetic_order": "none"}, "notes_on_the_results": {"notes": ["The plasma frequency is 4.13 eV in the ab plane and 1.93 along c, with a root mean square of 3.55. On their own k-mesh, these sums have 0.39 states per eV and atom at the Fermi level.", "The resistivity times λ is 16.2 × 10⁻¹⁶ Ω m² in the ab plane and 53.7 along c, with a harmonic mean of 21.1."]}, "run_times": {"this_property": ["r²SCAN single point with band energies (10 atoms, 256 k-points, bands at 50 k-points): 30 s on 4 vCPUs (Intel Xeon).", "r²SCAN single point with band energies, 4 runs (10 atoms, 256 k-points): from 11 s (bands at 105 k-points) to 28 s (bands at 320 k-points) on 16 vCPUs (AMD EPYC), summing to 87 s.", "BoltzTraP2, band interpolation and Boltzmann transport, 3 runs (10 atoms, 6 bands): from 3 s (50 irreducible k-points) to 4 s (252 irreducible k-points) on 4 vCPUs (Intel Xeon), summing to 10 s.", "Together these used 26 vCPU-minutes."]}}